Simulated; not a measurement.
{"formula": "Y8CN3S4", "space_group": "R-3m", "property": "orbital make-up of the electronic states", "method": {"name": "r²SCAN, with Löwdin's projections of the states", "program": "our DFT code", "known_error": "In our tests on 61 crystals, our DFT code and VASP agreed within 0.05 eV on a centre and 1 point on a share nine times in ten, but another choice of orbitals often changes a share by 10 to 60% of itself, and typically moves a centre by 0.1 eV, or by 0.3 for an early metal's d and 0.7 for a metal's p."}, "notes": ["Our DFT code projects the states on free atoms' orbitals, made orthogonal by Löwdin's method, and our own script averages over energy, so counts and shares are approximate.", "A shell's centre is the mean energy of the middle 80% of its filled states, over all its element's atoms, and its marks are the means around their 10% and 90% points. Its count includes its share of the bonds, so a formally empty shell has one too.", "What a shell has below the lowest energy that is counted, as in the 2s bands of N, O and F, is left out, so its count can be short.", "Energies are from the Fermi level, and states are counted down to −12 eV. A shell may have gaps between its marks, so its centre is a mean and needn't be a level. Weight in a distant band can pull a mark far out, and the centre too.", "Densities of states are of both spins, and are converged to about 5%, except beside narrow peaks and in dips. Those at the Fermi level are averaged over about 0.1 eV, so beside a steep edge they take in its tail.", "The rest of the states lies in shells that aren't named, such as most elements' outer s, or in no orbital, as between the atoms. Most metals' empty p shells aren't projected on, so their neighbours' counts and shares take in part of that weight.", "The d shell of Y is wide enough to take in part of the neighbours' states, so its weight in the filled states and at the Fermi level can be too high."], "structure": {"cell": {"a": 7.292, "c": 18.774}, "sites": [["Y", "6c", 0, 0, 0.2635], ["Y", "18h", 0.1665, 0.8335, 0.0704], ["C", "3a", 0, 0, 0], ["N", "9e", 0.5, 0, 0], ["S", "3b", 0, 0, 0.5], ["S", "9d", 0.5, 0, 0.5]], "relaxed_in": "r²SCAN", "starting_structure": "a calculated one from the Alexandria database"}, "values": {"filled_shells": {"Y 4d": {"electrons_per_atom": 1.7, "centre_eV": -3.58, "lower_mark_eV": -6.1, "upper_mark_eV": -0.5}, "C 2p": {"electrons_per_atom": 3.4, "centre_eV": -2.33, "lower_mark_eV": -3.0, "upper_mark_eV": -2.1}, "N 2p": {"electrons_per_atom": 4.2, "centre_eV": -3.74, "lower_mark_eV": -4.6, "upper_mark_eV": -3.3}, "S 3p": {"electrons_per_atom": 4.7, "centre_eV": -4.96, "lower_mark_eV": -6.1, "upper_mark_eV": -3.5}}, "states_at_the_fermi_level_per_eV_per_atom": 0.29, "mean_states_per_eV_per_atom_in_ranges_from_the_fermi_level": {"−1.5 to 0 eV": 0.13, "−0.3 to 0 eV": 0.25, "0 to 0.3 eV": 0.31, "0 to 1.5 eV": 0.3}, "shares_at_the_fermi_level_percent": {"Y 4d": 85, "S 3p": 6, "N 2p": 4, "C 2p": 2, "the rest": 4}, "states_at_the_fermi_level_per_eV_per_atom_of_its_element": {"Y 4d": 0.49, "C 2p": 0.088, "N 2p": 0.059, "S 3p": 0.065}}, "ground_state": {"method": "r²SCAN", "program": "our DFT code", "energy_above_hull_meV_per_atom": 15, "magnetic_order": "none"}, "notes_on_the_results": {"notes": ["Within 1.5 eV of the Fermi level the density of states, per eV and atom and averaged over about 0.1 eV, is highest (0.48) at the upper end of that range. Unaveraged, it is under 0.002, as in a gap or a very light band, from about −1.78 to −1.43 eV."]}, "run_times": {"this_property": ["Our DFT code, r²SCAN single point with density of states (16 atoms, 6×6×6 k-mesh, 11×11×11 k-mesh for the density of states): 22 s on 16 vCPUs (AMD EPYC)."]}}